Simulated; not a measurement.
{"formula": "Pt2Si3", "space_group": "P6_3/mmc", "property": "thermal expansion", "method": {"name": "harmonic phonons by finite displacements in r²SCAN", "program": "Our DFT code for the forces and phonopy 4.13 for the interpolation, with our own scripts for the force constants and sums", "known_error": "In our tests of r²SCAN, 11 of 136 crystals with a measured structure had an imaginary mode, and in 7 crystals whose lowest mode was at 20i to 73i cm⁻¹, VASP's lay within 9 cm⁻¹ of it."}, "notes": ["The electrons are smeared by 0.15 eV, which weakens any anomaly that comes from the Fermi surface.", "In a metal an imaginary mode can depend on the functional: in our test on a compound without moments, one of about 70i cm⁻¹ in r²SCAN was a real 75 in PBEsol.", "The k-points can move a metal's low modes far: in our tests a denser mesh raised one by half in one metal, and made a large imaginary one real in another.", "The values leave out spin–orbit coupling."], "values": {"mean_linear_expansion_at_300_K_1e-6_per_K": null}, "structure": {"cell": {"a": 3.91, "c": 12.011}, "sites": [["Pt", "4f", "1/3", "2/3", 0.1369], ["Si", "2b", 0, 0, 0.25], ["Si", "4f", "1/3", "2/3", 0.5648]], "relaxed_in": "r²SCAN", "starting_structure": "a calculated one from the Materials Project"}, "ground_state": {"method": "r²SCAN", "program": "our DFT code", "energy_above_hull_meV_per_atom": 17, "magnetic_order": "none"}, "notes_on_the_results": {"notes": ["No expansion was calculated, since the quasi-harmonic approximation needs every phonon to be real.", "There are imaginary modes at 2 of the 4 wavevectors that were calculated. The lowest calculated mode is 25i cm⁻¹ at Γ. It has 94% of its kinetic energy on Pt, and moves the atoms mostly perpendicular to c. Pt moves furthest. So the crystal, as calculated, would distort at 0 K, unless zero-point motion prevents it. Heat can make such a structure stable, which harmonic phonons can't show."]}, "run_times": {"this_property": ["Our DFT code, r²SCAN single point, 2 runs (10 atoms): 17 s (576 k-points) and 25 s (1,536 k-points) on 4 vCPUs (AMD EPYC).", "Our DFT code, r²SCAN single point, 29 runs: from 17 s (10 atoms, 576 k-points) to 1.9 min (20 atoms, 768 k-points) on 16 vCPUs, summing to 22 min.", "phonopy, phonon spectrum and thermal properties from given force constants (10 atoms): 1 s on 4 vCPUs (Intel Xeon).", "phonopy, phonon density of states from given force constants (10 atoms): 1 s on 4 vCPUs (Intel Xeon).", "Together these used 6.0 vCPU-hours."]}}